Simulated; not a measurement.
{"formula": "BaGaSb", "space_group": "P3m1", "property": "piezoelectric response", "method": {"name": "r²SCAN+rVV10, from the Berry phases and stresses of strained cells, the Born charges and the vibrations at Γ, at 0 K, with the response to a field in r²SCAN", "program": "dft", "known_error": "In our tests of r²SCAN on three crystals like wurtzite, d₃₃ was 2 to 20% from the measured one, and a soft crystal's coefficients, or those whose electrons' and atoms' parts largely cancel, can be much further off."}, "notes": ["The coefficients are the independent ones of one domain, in Voigt's notation, with x along a and y in the plane of a and b. e is for a held strain, and d for a free crystal. Both change sign in the inverted crystal.", "The values leave out spin–orbit coupling."], "caution": "Some of these results are doubtful; see the notes after them.", "structure": {"cell": {"a": 4.557, "c": 5.302}, "sites": [["Ba", "1a", 0, 0, 0], ["Ga", "1b", "1/3", "2/3", 0.3628], ["Sb", "1c", "2/3", "1/3", 0.5585]], "relaxed_in": "r²SCAN+rVV10", "starting_structure": "a calculated one from the Alexandria database"}, "values": {"largest_longitudinal_e_C_per_m2": 0.91, "largest_longitudinal_d_pC_per_N": 14.7, "largest_shear_d_pC_per_N": 29.7, "size_of_hydrostatic_d_pC_per_N": 8.4, "largest_longitudinal_g_mV_m_per_N": 52.1, "largest_thickness_coupling_k2_percent": 3.2, "largest_shear_thickness_coupling_k2_percent": 3.7, "largest_clamped_film_e31f_C_per_m2": 0.76, "largest_harvesting_figure_GPa": 2.1, "e_C_per_m2": {"e15": -0.33, "e22": -0.68, "e31": -0.44, "e33": -0.17}, "d_pC_per_N": {"d15": 4.1, "d22": -14.7, "d31": -5.8, "d33": 3.1}, "elastic_constants_GPa": {"C11": 71.9, "C12": 20.8, "C13": 29.4, "C33": 55.3, "C44": 34.3, "C14": -16.2}}, "ground_state": {"method": "r²SCAN+rVV10", "program": "dft", "energy_above_hull_meV_per_atom": 60, "magnetic_order": "none"}, "notes_on_the_results": {"notes": ["The longitudinal e is largest in size along (x, y, z) = (0.00, 0.93, 0.37), at −0.91 C/m². Of that, −1.09 comes from the electrons with the atoms held, and +0.18 from the atoms' shifts, to which the vibration at 99 cm⁻¹ (56% Ba and 39% Sb, by kinetic energy) gives +0.23.", "A plate's most nearly longitudinal thickness vibration has a coupling k² of up to 3.2%, with the plate's normal along (x, y, z) = (0.00, 0.95, 0.33). Along it, the static permittivity with the cell held is 28.7, and the stiffness against stretching is 95 GPa. A shear thickness vibration's k² is up to 3.7%, with the normal along a. Its motion is along (x, y, z) = (0.00, −0.63, 0.78), with an e of 0.69 C/m² in size and a stiffness at zero field of 46.7 GPa. The static permittivity along that normal is 29.8.", "In a film that its substrate holds in the plane, the transverse coefficient e₃₁,f, which is the charge on its faces for a stretch in the plane, is up to 0.76 C/m² in size, with the film's normal along (x, y, z) = (0.00, 1.00, 0.02). With that normal, e₃₁,f is +0.76 C/m² for a stretch along (x, y, z) = (1.00, 0.00, 0.00), against +0.25 for one across that. Of the +0.76, +0.75 comes from the electrons with the atoms held, and +0.01 from the atoms' shifts. The harvesting figure e₃₁,f²/ε is up to 2.1 GPa, with the normal along (x, y, z) = (0.00, 1.00, 0.01), where the film's relative permittivity is 30.7.", "In size, the largest longitudinal d is 14.7 pC/N, along (x, y, z) = (0.00, 1.00, 0.04). The largest voltage coefficient g of a plate with electrodes on its faces, which is d over the free crystal's permittivity, both along its normal, is 52.1 mV m/N, along (x, y, z) = (0.00, 1.00, 0.05). The largest shear coefficient of any cut is 29.7 pC/N in size, with the field along a, and the shear in a plane that contains the field. The hydrostatic coefficient, which is the polarisation that an equal pressure on all sides gives, is 8.4 pC/N in size. For a field along the polar axis, in whichever sense gives the larger result, the least of the three principal strain coefficients is −3.1 pC/N.", "A run warned that its k-mesh is coarse for the Berry phase, since the states at two neighbouring points overlap by only 0.64. So e and the figures that follow from it may be off, by an amount that we haven't tested.", "The remaining notes are on the crystal's structure and ground state.", "In r²SCAN+rVV10, a gap as narrow as this crystal's is often half the real one, or less."]}, "run_times": {"this_property": ["r²SCAN+rVV10 finite-difference Γ-point phonons with their ground state (3 atoms, 448 k-points): 15 s on 16 vCPUs (AMD EPYC).", "r²SCAN DFPT permittivity and Born charges with their ground state (3 atoms, 448 k-points, further k-points of its own for the field's response): 67 s on 4 vCPUs (AMD EPYC).", "r²SCAN+rVV10 single point with Berry-phase polarisation, 5 runs (3 atoms, 900 k-points): 6 to 11 s each on 4 vCPUs (AMD EPYC), summing to 50 s.", "Together these used 12 vCPU-minutes."]}}